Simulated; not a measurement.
{"material": "amorphous SiO₂/largely crystalline HfO₂ with an oxide layer of 75% Nd and 25% In", "family": "dipole layers between amorphous silica and largely crystalline hafnia", "design": {"dopant": "In", "codopant": "Nd", "share": 75}, "added_cations_1e14_per_cm2": {"In": 1.81, "Nd": 5.44}, "method": "Learned potentials made this structure. NEP89 quenched the two films, and PET-MAD relaxed them, and then, with every mass set to 25 u, melted the middle of the stack at 5000 K, held it at 3200 K for 4.5 ps, cooled it to 1400 K in 9 ps and then to 100 K, and relaxed it. r²SCAN in our DFT code at 500 eV (PAW, Γ point, dipole correction) then relaxed it for up to 12 steps, towards 0.12 eV/Å. Atoms tagged 0 stayed where the potentials put them, and those tagged 2 moved as one body. The undoped stacks' and crystalline oxides' values were calculated beforehand in our DFT code, with the same PAW files. A threshold shift is the vacuum step of a blank, which is the same stack with a layer of HfO₂, less this stack's. The learned potential is poor for open 4f shells, so it melted La in place of Nd, and only the DFT relaxation tells the two apart. There Nd is trivalent, with its 4f electrons held in the core, so their levels are left out of the gap.", "check_against_measurements": {"summary": "This method missed its check against measured shifts twice. At first, against the stack with no layer, only three of La, Al, Y, Mg and Sc had the right sign, where four were asked. The blank was brought in after that, and Ti, Ta, Sr and three lanthanides were tried, the last with Y standing in for them in the melt. Differences between layers were then 0.32 V off (root mean square), where 0.25 was allowed and predicting no change gives 0.44. Against the blank, ten of the 11 shifts were too negative, and two of the three measured as positive weren't reproduced. The most negative shift was about twice the largest reported for it, and for the four new elements with negative measured shifts, differences were no better than predicting none. So the check supports a large change's direction, and not its size. Most measured doses are unknown, and two values are inferred from abstracts. The other elements, and the gap, thickness and energy, are unchecked.", "properties": {"threshold shift": {"bar": "missed, with differences between layers 0.32 V off, where 0.25 was allowed and predicting no change gives 0.44, and two of three measured positive shifts not reproduced", "least_change_taken_as_resolved": "0.75 V"}}}, "limits": "There is no silicon channel, gate metal or fixed charge, and the layer was put at the interface by hand. The potentials have no explicit long-range electrostatics. PET-MAD's energies favour large dipoles more than r²SCAN's do, so it probably exaggerates differences between layers. The slab's free faces can set its gap. The melt's height is fixed by an assumed volume for each oxide, which the added thickness mostly repeats.", "caution": "Some of these results are doubtful; see the notes after them.", "zero_of_the_shifts": "The blank only adds HfO₂ to HfO₂, which should shift nothing, yet its vacuum step lies 0.26 ± 0.05 V from that of the stack with no layer, for an unknown cause. So the zero of these shifts is unsure by about that much, and those from the blank were mostly more negative than the measured ones.", "cells": 128, "threshold_shift_V": {"mean": -0.506, "standard_error": 0.07}, "added_thickness_angstrom": {"mean": 2.643, "standard_error": 0.025}, "slab_gap_r2SCAN_plus_HSE06_opening_eV": {"mean": 4.591, "standard_error": 0.052}, "energy_per_cation_from_crystalline_oxide_eV": {"mean": -0.154, "standard_error": 0.027}, "single_cells_shifts_V": [0.08, -0.99, -0.25, -1.11, -0.8, 0.58, 0.52, -1.22, -0.26, 1.27, -0.68, -0.78, -2.53, -0.05, -0.59, -0.1, -0.79, -0.83, -0.1, 1.24, -1.26, -0.75, -0.41, -0.46, -1.36, 0.04, -0.56, -0.54, 0.28, -0.6, -0.2, -0.55, -0.65, -0.37, -0.45, 0.39, -2.21, 1.09, 0.02, -0.26, -0.9, 0.38, -1.28, -0.65, -2.47, 0.29, -1.24, -0.65, 0.71, 0.47, 0.67, -1.38, -0.5, -0.33, -0.44, -0.39, -0.55, -0.84, -0.65, 0.71, -0.48, -0.44, -1.02, 0.19, -0.7, -0.47, -0.84, -0.69, -1.42, -1.31, 0.14, -0.4, 1.37, -0.6, -0.01, -0.74, 0.17, -0.51, -2.06, -1.32, -0.75, -0.47, -1.0, -0.53, -0.4, 0.07, -0.21, 0.71, -0.96, -0.62, 0.61, -1.31, -0.06, 0.72, 0.18, 0.14, -1.17, -0.99, -0.2, -2.54, -1.43, -1.75, 0.14, -2.29, 1.06, -0.06, -0.75, -0.39, -1.47, -1.12, -1.5, -0.27, -1.38, -0.51, -0.54, -1.59, -0.23, -0.97, 0.32, -1.06, -0.1, -2.22, 0.4, 0.11, -0.83, -0.15, 0.17, -1.21], "report": "Means over 128 cells, each ± its standard error. Learned potentials melted, quenched and relaxed them, and r²SCAN relaxed their middles further.\nThreshold shift from the blank: −0.51 ± 0.07 V. Single cells scatter by 0.79 V, with quartiles of −0.98, −0.51 and −0.01 V.\nThat is a dipole of −0.19 ± 0.03 D for each added cation, counted positive where the hafnia's side is positive.\nFrom the stack with no layer, the shift would be −0.24 ± 0.08 V. The check against measurements didn't settle which zero is better.\nFormal ionic charges on the same atoms, with no electronic screening, would give −0.68 ± 0.29 V from the blank.\nIn 4 of the cells, HSE06 at fixed atoms moves the shift by −0.02 ± 0.01 V. That isn't included.\nNo measured shift was compared for In.\nNo measured shift was compared for Nd.\nIn: effective coordination number 4.7, with In–O bonds of 2.12 Å. Of its oxygens, 40% also bind Si and 53% Hf. Its depths have a standard deviation of 1.9 Å.\nNd: effective coordination number 5.4, with Nd–O bonds of 2.39 Å. Of its oxygens, 46% also bind Si and 58% Hf. Its depths have a standard deviation of 2.1 Å.\nAgainst the stack with no layer, Si–O–Si bridges change by −2.6 ± 0.2 a cell, and oxygens on just one Si by +5.3 ± 0.4. Against the blank, whose HfO₂ itself opens about two bridges, they change by −0.6 ± 0.2 and +1.2 ± 0.4.\nThickness added to the stack with no layer: +2.64 ± 0.03 Å. The melt was held 2.81 Å taller, by an assumed 38.7 Å³ for each added cation with its oxygen, so this thickness mostly repeats an input.\nGap of the whole slab: 4.59 ± 0.05 eV, against 5.09 in the blank. It is r²SCAN's mean of 3.51 eV, plus the 1.08 eV that HSE06 adds in 4 of the cells.\nIn r²SCAN the highest filled state lies 95% on O, with 22% in the two unmelted outer layers. In r²SCAN the lowest empty state lies 53% on O, 22% on In, 15% on Hf, 6% on Nd, with 18% in the two unmelted outer layers. A state's shares are as our DFT code divides it among the atoms, and another division would give other shares.\nEnergy to take in a cation from In₂O₃ (space group 206, relaxed in r²SCAN in VASP) and Nd₂O₃ (space group 206, relaxed in r²SCAN in VASP): −0.15 ± 0.03 eV. It includes what the fast quench leaves in the glass.\nThe learned potential is poor for open 4f shells, so it melted La in place of Nd, and only the DFT relaxation tells the two apart. There Nd is trivalent, with its 4f electrons held in the core, so their levels are left out of the gap.\nr²SCAN's root mean square force on the melted atoms was 0.27 eV/Å before it relaxed them. The largest force left in a cell has a median of 0.11 eV/Å, and is at most 1.44.", "notes_on_the_results": {"known_limit": "Where our DFT code holds a lanthanide's 4f shell in the core, it uses pslibrary's PAW files with an added f projector. That projector was set by agreement with VASP, so a repeat in VASP isn't wholly independent. "}, "run_times": ["melt and quench of 2 cells with the learned potential PET-MAD, 64 runs (164 atoms): 2,383 to 6,488 s each on 4 vCPUs (AMD EPYC, Intel Xeon).", "r²SCAN relaxation in our DFT code, 128 runs (164 atoms): 178 to 1,226 s each on 16 vCPUs (AMD EPYC, Intel Xeon).", "HSE06 single point in our DFT code, 4 runs (164 atoms): 500 to 1,017 s each on 16 vCPUs (AMD EPYC, Intel Xeon)."]}